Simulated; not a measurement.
{"formula": "Zn2TeS", "space_group": "Cm", "property": "point defect", "of": {"defect": "Te on S's site", "site": ["S", "2a", 0.921, 0, 0.275]}, "method": {"name": "HSE06 supercell at one k-point, with the atoms held where r²SCAN left them after a search in PBEsol, and corrected for its size", "program": "VASP 6.6.1, with our DFT code for the band gap and the permittivities, and pydefect 0.10.1 for the correction"}, "notes": ["An electron that might trap itself beside it wasn't sought. Only the nearest neighbours are listed, so longer bonds may be left out.", "The remaining notes are on the crystal's structure and ground state.", "The gap in r²SCAN is typically 20 to 30% too narrow, by our tests."], "values": {"host_band_gap_eV": 2.1, "stable_charges": [0], "transition_levels": []}, "structure": {"cell": {"a": 13.464, "b": 4.078, "c": 7.037, "beta": 100.39}, "sites": [["Zn", "2a", 0, 0, 0], ["Zn", "2a", 0.2278, 0, 0.748], ["Zn", "2a", 0.4718, 0, 0.4433], ["Zn", "2a", 0.7437, 0, 0.2031], ["Te", "2a", 0.4256, 0, 0.7915], ["Te", "2a", 0.6692, 0, 0.5256], ["S", "2a", 0.1784, 0, 0.0482], ["S", "2a", 0.921, 0, 0.275]], "relaxed_in": "r²SCAN", "starting_structure": "a calculated one from the Alexandria database"}, "ground_state": {"method": "r²SCAN", "program": "our DFT code", "energy_above_hull_meV_per_atom": 50, "magnetic_order": "none"}, "notes_on_the_results": {"notes": ["Charges from +2 to −2 were calculated, in a supercell of 48 atoms whose images lie 10.7 Å apart. There, at one mean-value k-point, away from Γ, VASP relaxed 16 defect structures with PBEsol, and then, with r²SCAN, the best at each charge that the defect held. A relaxation stops, often at its first step in the second functional, once it is predicted to gain under 4 meV more in the first or 8 meV in the second, and that gain is counted. One that runs out of steps may have up to 50 meV left. The size correction (after Kumagai and Oba) uses a static permittivity of 9.8 to 10.2 by axis. Of two sites it is on the one that is lowest at a charge of 0, by 0.02 eV in PBEsol. Its other charges were started only there, and on another site its levels may differ.", "VASP then ran HSE06 on one of the defect's structures and on the perfect cell, with the atoms held. Those are the states that were stable in r²SCAN or might become so, and the hybrid hasn't tested any other charge. The valence-band top is the perfect cell's highest level, moved by r²SCAN's step from its k-point to the true top, and the gap of 2.1 eV is HSE06's by our DFT code. These values leave out spin–orbit coupling, which narrows the ground state's gap by 0.10 eV.", "The defect is neutral at every Fermi level, with no level found in the gap. No positive state was found to be stable in the gap. No negative state was found to be stable in the gap.", "Counting from the valence-band top, the study from r²SCAN's energies, in the same gap, has no level in the gap.", "At a charge of 0, it has 4 Zn at 2.58 to 2.62 Å, where S had 4 Zn at 2.35 to 2.39 Å."], "on_the_method": {"known_error": "This sort of defect wasn't checked systematically, but donors' levels deeper than 0.1 eV were 0.3 eV from measured ones on average, and anion vacancies' 0.5 eV."}}, "run_times": {"this_property": ["Our DFT code, r²SCAN single point (8 atoms, 60 k-points): 5 s on 4 vCPUs (Intel Xeon 6975P-C).", "Our DFT code, HSE06 single point with band energies (8 atoms, 64 k-points, bands at 1 k-point): 79 s on 16 vCPUs (AMD EPYC).", "Our DFT code, r²SCAN single point with band energies (8 atoms, 96 k-points, bands at 4 k-points): 18 s on 4 vCPUs (Intel Xeon Platinum 8488C).", "Our DFT code, r²SCAN DFPT Γ-point phonons, permittivity and Born charges with their ground state (8 atoms, 80 k-points, 640-point k-mesh for the density and further k-points of its own for the field's response): 95 s on 16 vCPUs (AMD EPYC).", "pydefect, finite-size charge corrections, 12 runs: 2 to 3 s each on 4 vCPUs (AMD EPYC), summing to 27 s.", "Its runs, timed or not, include those on the perfect crystal, and the semilocal search for the defect's structures."]}}